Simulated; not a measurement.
{"material": "amorphous Zn₇₄In₂₆ oxide", "nominal_atomic_percent": {"In": 12.21, "O": 53.05, "Zn": 34.74}, "how_its_cells_were_made": "The learned potential PET-MAD-S 1.6 cooled 6 melts of about 98 atoms (starting temperature 2800 to 3400 K) at 62 to 75 K/ps, with its pressure corrected to DFT's, to 45% of their starting temperature, and then to 300 K in a few ps. VASP, in r²SCAN+rVV10 without spin, then relaxed each glass's atoms and volume at 0 K. Springs kept the hot anions from pairing. So fast a quench leaves more disorder than a real glass has, and the composition may really crystallise or unmix.", "cell": "Number 1 of 6. One cell's values scatter about the glass's.", "atoms_in_the_cell": {"In": 12, "O": 53, "Zn": 35}, "structure": {"method": "A learned potential's quench, last relaxed in r²SCAN+rVV10 by our DFT code.", "cubic_cell_side_angstrom": 10.768, "positions_angstrom": {"In": [[4.59, 6.2, 4.27], [2.81, 5.71, 6.82], [8.38, 6.74, 9.18], [6.96, 2.61, 10.5], [10.55, 3.45, 10.28], [3.66, 10.35, 3.58], [9.39, 0.97, 5.92], [4.31, 8.49, 0.83], [5.68, 4.83, 7.87], [0.73, 3.29, 6.51], [2.32, 2.59, 3.94], [8.38, 8.73, 1.05]], "O": [[8.27, 8.21, 3.07], [6.31, 3.58, 6.15], [7.65, 10.69, 1.12], [9.83, 0.44, 8.02], [3.7, 4.65, 8.63], [1.39, 6.38, 2.37], [9.01, 2.05, 0.04], [0.71, 3.84, 4.3], [4.43, 1.73, 7.84], [6.52, 6.92, 4.44], [6.83, 2.19, 2.73], [10.24, 7.49, 8.22], [2.73, 1.28, 9.99], [9.48, 4.85, 9.13], [0.97, 2.78, 8.64], [1.27, 5.28, 10.43], [3.13, 3.37, 2.05], [4.24, 10.49, 1.57], [7.03, 3.48, 8.64], [0.73, 5.38, 6.96], [6.19, 8.89, 7.08], [9.04, 6.7, 0.55], [8.3, 8.92, 9.62], [5.07, 4.26, 3.78], [2.06, 0.96, 2.63], [10.2, 4.17, 1.46], [1.82, 9.52, 4.2], [2.17, 10.31, 7.54], [10.03, 9.78, 5.52], [2.87, 3.69, 5.99], [3.89, 1.34, 4.82], [2.89, 7.31, 8.27], [1.17, 1.37, 5.7], [4.89, 6.28, 6.53], [2.59, 6.44, 4.86], [0.55, 9.94, 9.83], [2.39, 8.27, 0.11], [7.35, 0.89, 6.07], [5.14, 2.01, 0.46], [4.1, 7.98, 3.04], [10.15, 6.89, 4.62], [6.32, 7.9, 1.13], [8.13, 6.07, 7.06], [8.37, 4.57, 3.48], [6.77, 0.78, 9.16], [10.42, 9.45, 2.08], [6.67, 4.43, 0.84], [4.71, 9.36, 9.54], [9.75, 1.41, 3.57], [6.22, 6.53, 9.12], [9.45, 3.04, 6.25], [5.76, 10.1, 3.86], [4.07, 6.16, 0.68]], "Zn": [[9.88, 8.76, 3.93], [5.98, 0.52, 2.0], [6.36, 10.17, 5.63], [1.04, 0.79, 8.86], [0.93, 9.19, 0.78], [0.05, 6.1, 1.05], [6.28, 8.39, 3.12], [2.35, 9.09, 9.06], [2.17, 7.81, 3.41], [6.77, 7.19, 6.31], [6.61, 9.6, 8.93], [4.78, 7.86, 8.12], [4.61, 0.64, 9.59], [0.44, 5.91, 8.81], [6.97, 3.47, 4.27], [1.11, 10.05, 5.98], [3.12, 1.52, 1.07], [8.37, 4.92, 1.5], [9.97, 6.69, 6.48], [6.42, 1.87, 7.43], [8.55, 4.1, 7.51], [4.63, 3.08, 5.45], [9.91, 3.36, 3.33], [8.69, 0.54, 9.6], [5.96, 6.13, 0.29], [5.23, 3.41, 2.0], [3.01, 6.16, 9.86], [2.68, 5.14, 1.57], [0.43, 0.16, 3.17], [8.54, 1.27, 2.11], [3.07, 2.88, 8.93], [10.04, 9.34, 8.48], [0.86, 5.7, 4.19], [3.09, 1.02, 6.63], [8.34, 6.42, 3.89]]}}, "density": {"method": "The volume that VASP's r²SCAN+rVV10 gave after the learned potential's quench.", "known_error": "It was 4% from the measured density (root mean square) in 45 oxide glasses and dense films.", "g_per_cm3": 6.0}, "thermal_conductivity": {"method": "Calculated by the harmonic theory of Allen and Feldman, in r²SCAN+rVV10 without spin, by our plane-wave PAW DFT code. That relaxed the cell's atoms again at its volume, to 0.003 eV/Å, and found its force constants by perturbation theory, at 500 eV and Γ. They were interpolated to 4×4×4 wavevectors, with the long-ranged forces of the Born charges. A mode's diffusivity sums its couplings to the others by the heat flux, and we gave that sum's delta function a Gaussian's standard deviation of 0.91 meV, which is four spacings of the lower half of the modes. The modes have Bose–Einstein statistics, and the structure is frozen at every temperature. Anharmonicity, the long free paths of sound waves, any electrons' heat and a film's interfaces are left out.", "known_error": "It usually reads low, and it failed its check on films. For about 55 bulk oxide glasses at room temperature, it gave a median 0.8 of the measured value, and 0.65 to 1.1 for eight in ten. About a quarter of those were measured as diffusivities, which we multiplied by our own heat capacities. For 19 oxide and nitride films the median was 0.8 too, but that range was 0.5 to 1.6, and it predicted the changes between one laboratory's films no better than assuming none. In–Zn and In–Ga–Zn oxides read 0.45 to 0.75, and no oxide of Hf or Zr could be checked. Other temperatures are nearly unchecked, and the cold values can be much lower still, as Si₃N₄'s was at 100 K.", "cautions": ["Some of these results are doubtful; see the notes after them."], "at_300_k_w_per_m_k": 0.801, "along_x_y_and_z_at_300_k_w_per_m_k": [0.797, 0.807, 0.8], "by_temperature_w_per_m_k": {"100 K": 0.475, "150 K": 0.612, "200 K": 0.702, "250 K": 0.761, "300 K": 0.801, "400 K": 0.849, "500 K": 0.873, "600 K": 0.888}, "notes_on_the_results": {"cautions": ["In this cell, some interpolated modes away from Γ are imaginary, and are left out."]}}, "dielectric_response": {"method": "Perturbation theory in r²SCAN+rVV10 by our DFT code, on a shifted 2×2×2 mesh, with the ions' part from the harmonic modes at Γ. One soft mode can dominate that part in a cell.", "known_error": "These weren't themselves checked against measurements. In 356 oxide cells both constants were a median 2% above those of a method in VASP, whose static constant erred by about 25% against measured oxides. That one was 1.6 to 1.8 times too high for five of nine films with much La or Zr, and only 0.4 to 0.6 of the four highest measured constants, those of Nb₂O₅, SrTa₂O₆, LaLuO₃ and a bismuth borate.", "electronic_dielectric_constant": 4.47, "static_dielectric_constant": 15.4, "mean_born_charges_e": {"In": 3.19, "O": -2.11, "Zn": 2.1}}, "run_times": ["r²SCAN+rVV10 relaxation, perturbation theory with a field and Allen–Feldman sums in our DFT code (100 atoms): 705 s on 16 vCPUs (AMD EPYC)."]}